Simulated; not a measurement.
{"formula": "Ho3CrB7", "space_group": "Cmcm", "property": "surface energy and work function", "of": {"face": "(1 0 0)", "termination": "Ho3CrB7, with Ho3CrB7 at 1.72 Å beneath it as cut"}, "method": {"name": "r²SCAN on a slab", "program": "our DFT code", "known_error": "In our r²SCAN tests on four faces of Fe and Ni, work functions were 0.25 to 1.0 eV too low, and Fe's mean surface energy matched measurement; other magnets' are untested."}, "notes": ["The slab was started in the crystal's magnetic order, and no other was tried at the face.", "The surface stress is rough: in our test on one face of a metal, it went from 0.8 to 1.9 N/m with the mesh and the thickness.", "The moments are sizes, for each element's outermost atoms, however deep those lie. Each is within a sphere whose radius is about 0.4 of its atom's shortest bond, so a change in that bond at the face changes the value by that alone.", "The cut breaks 38.3 Ho–B (2.61 to 2.71 Å), 13.7 Cr–B (2.28 to 2.30 Å), 13.7 Ho–Ho (3.43 Å) and 2.7 B–B (1.96 Å) bonds per nm², for the two new faces together.", "The slab is bare and stoichiometric. A learned potential (PET-OMat) chose its cut and starting positions, from which r²SCAN relaxed it. A reconstruction may have been missed, and no other thickness was tried.", "The remaining notes are on the crystal's structure and ground state.", "Ho is calculated as trivalent, with its 4f electrons held in the core, so their moment and levels are left out. Its PAW file is pslibrary's, regenerated with an added f projector that was set by agreement with VASP.", "r²SCAN can give a metal moments that are too large, or that the real one lacks, and can choose the wrong order."], "caution": "Some of these results are doubtful; see the notes after them.", "structure": {"cell": {"a": 3.434, "b": 15.709, "c": 9.306}, "sites": [["Ho", "4c", 0, 0.2425, 0.25], ["Ho", "8f", 0, 0.1056, 0.5599], ["Cr", "4c", 0, 0.0532, 0.25], ["B", "4c", 0, 0.4581, 0.25], ["B", "8f", 0, 0.2731, 0.5329], ["B", "8f", 0, 0.3691, 0.651], ["B", "8f", 0, 0.4792, 0.5961]], "relaxed_in": "r²SCAN", "starting_structure": "a measured one from the Crystallography Open Database", "slab": {"atoms": 132, "thickness_A": 10.3, "surface_cell": {"a": 9.31, "b": 15.71, "gamma": 90.0}}}, "values": {"surface_energy_J_per_m2": 2.56, "work_function_eV": 3.75, "tensile_surface_stress_averaged_over_directions_N_per_m": 2.5, "outer_atoms_move_out_from_slab_middle_A": {"Ho": 0.16, "Cr": 0.03, "B": {"least": -0.27, "greatest": 0.39}}, "moment_within_spheres_of_topmost_atoms_μB": {"Cr": 2.6}, "their_moment_within_spheres_in_the_crystal_μB": {"Cr": 1.57}}, "ground_state": {"method": "r²SCAN", "program": "our DFT code", "energy_above_hull_meV_per_atom": 0, "magnetic_order_without_4f_moments": "antiferromagnetic"}, "notes_on_the_results": {"notes": ["Relaxing forms new B–B bonds of 1.82 Å in place of severed ones.", "It moves B atoms by up to 1.3 Å, so the values are of a face that has rearranged, and may no longer end as it was cut."]}, "run_times": {"this_property": ["The learned potential PET-OMat, first guess at the structure, which DFT may not use (44 atoms): 12 s on 4 vCPUs (AMD EPYC).", "The learned potential PET-OMat, screening and relaxations of candidate slabs, 5 runs: from 8 s (at most 96 atoms) to 6.3 min (at most 200 atoms, 8 faces) on 16 vCPUs (AMD EPYC), summing to 12 min.", "Our DFT code, r²SCAN relaxation in a fixed cell, 3 runs (spin-polarised, cell with vacuum): from 2.5 min (44 atoms, 44 k-points, 5 steps) to 9.9 min (132 atoms, 12 k-points, 7 steps) on 16 vCPUs (Intel Xeon), summing to 17 min.", "Our DFT code, r²SCAN single point, 6 runs (spin-polarised): from 2.2 min (44 atoms, 456 k-points) to 18 min (88 atoms, 64 k-points, cell with vacuum) on 16 vCPUs, summing to 41 min.", "Together these used 19 vCPU-hours.", "These runs were for 3 cuts of its faces together."]}}